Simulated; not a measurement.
{"formula": "La3Cu2Au3", "space_group": "Cmcm", "property": "Mössbauer parameters", "of": {"nucleus": "197Au"}, "method": {"name": "r²SCAN", "program": "dft", "known_error": "Those of linear gold(I) were 11 to 38% too small, and those of square-planar gold(III) up to 1.9 mm/s off, most of all where the measured one is near zero."}, "notes": ["Spin–orbit coupling is left out, which can move the gradients at and beside Au. In our tests it moved some heavy elements' by next to nothing, and Bi's in Bi₂Se₃ by over half.", "The line was fitted to shifts from −1.47 to +2.45 mm/s, so one outside that range may be further off."], "values": {"sites": {"Au1": {"isomer_shift_mm_per_s": null, "quadrupole_splitting_mm_per_s": -2.64, "Vzz_1e21_V_per_m2": -24.7, "asymmetry": 0.17, "Vzz_axis": "along c"}, "Au2": {"isomer_shift_mm_per_s": null, "quadrupole_splitting_mm_per_s": 2.72, "Vzz_1e21_V_per_m2": 25.6, "asymmetry": 0.08, "Vzz_axis": "at 84° to its shortest bond (to Cu)"}}}, "structure": {"cell": {"a": 4.442, "b": 10.84, "c": 15.738}, "sites": [["La", "4c", 0, 0.1296, 0.25], ["La", "8f", 0, 0.399, 0.096], ["Cu", "8f", 0, 0.3006, 0.6095], ["Au", "4c", 0, 0.8406, 0.25], ["Au", "8f", 0, 0.1115, 0.0492]], "relaxed_in": "r²SCAN", "starting_structure": "a calculated one from the Alexandria database"}, "ground_state": {"method": "r²SCAN", "program": "dft", "energy_above_hull_meV_per_atom": 31, "magnetic_order": "none"}, "notes_on_the_results": {"notes": ["The parameters are for atoms at rest. Velocities are for the γ ray of 77.3 keV. The splitting has the sign of eQVzz, for the ground level's tabulated quadrupole moment Q of +547 mb (Stone, IAEA, INDC(NDS)-0833, 2021). A site's number counts its element's sites in the structure's order.", "At Au1 the isomer shift comes out as +6.36 mm/s.", "At Au2 the isomer shift comes out as +6.13 mm/s.", "By Löwdin's projections in the DFT code, Au1's d orbitals hold 9.60 electrons, and dxy + dx²−y² − (dxz + dyz)/2 − dz² is −0.01, with z along the axis of Vzz; Au2's d orbitals hold 9.62 electrons, and dxy + dx²−y² − (dxz + dyz)/2 − dz² is 0.00, with z along the axis of Vzz. These counts move charge from anions to cations, so they compare only between sites with like neighbours, and to about 0.03 electron. A positive imbalance makes Vzz more positive, but uneven p orbitals, which aren't counted, often outweigh it.", "The isomer shift is against a source in Pt, from the density at the nucleus by a straight line that is fitted to the measured shifts of 12 sites. It misses those by nearly a fifth of their range, so the shift isn't given as a value."]}, "run_times": {"this_property": ["r²SCAN single point with electric field gradients (16 atoms, 480 k-points): 7.4 min on 4 vCPUs (Intel Xeon).", "r²SCAN single point with electric field gradients on a coarser k-mesh as a check (16 atoms, 288 k-points): 1.9 min on 4 vCPUs (Intel Xeon).", "r²SCAN single point (16 atoms, 288 k-points): 27 s on 16 vCPUs (AMD EPYC).", "Together these used 44 vCPU-minutes."]}}